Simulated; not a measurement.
{"formula": "ZrFeAl5", "space_group": "P4/mmm", "property": "altermagnetism and spin splitting", "method": {"name": "r²SCAN", "program": "dft", "known_error": "Its classing of a given order agreed with a second analysis for all 137 antiferromagnets in our tests, so it is as sure as the calculated order and structure."}, "notes": ["In the calculated order, spins are opposed in all of the Fe–Fe pairs at 4.10 Å and in none at 5.80 Å. The real crystal's pattern can be another.", "The remaining notes are on the crystal's structure and ground state.", "r²SCAN puts the magnetic metals Cr, Fe and Co too low in energy beside many of their compounds, so one that has been made can seem unstable, most of all where that element is among its competing phases.", "r²SCAN can give a metal moments that are too large, or that the real one lacks, and can choose the wrong order."], "values": {"is_altermagnet": false, "largest_spin_moment_within_a_sphere_μB": 1.29}, "structure": {"cell": {"a": 4.101, "c": 6.743}, "sites": [["Zr", "1a", 0, 0, 0], ["Fe", "1b", 0, 0, 0.5], ["Al", "1c", 0.5, 0.5, 0], ["Al", "4i", 0, 0.5, 0.3072]], "relaxed_in": "r²SCAN", "starting_structure": "a calculated one from the Open Quantum Materials Database"}, "ground_state": {"method": "r²SCAN", "program": "dft", "energy_above_hull_meV_per_atom": 21, "magnetic_order": "antiferromagnetic"}, "notes_on_the_results": {"notes": ["It isn't an altermagnet, since a translation takes one spin's atoms to the other's, which makes the two spins' bands the same at every k-point. None of the orders that were searched is one."]}}